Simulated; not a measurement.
{"formula": "Ag3TaSe2S2", "space_group": "Cmm2", "property": "Seebeck coefficient against doping and temperature", "of": {"carriers": "electrons"}, "method": {"name": "Boltzmann equation at a constant relaxation time, on r²SCAN's bands with spin–orbit coupling and without rVV10", "program": "The DFT code and BoltzTraP2 26.3.1", "known_error": "In our only tests with gaps over 1 eV in r²SCAN, on three oxides and TiCoSb, whose gaps reach 2.2 eV, it fell short of all 14 measured coefficients, typically by a third."}, "notes": ["BoltzTraP2 interpolated the bands from 252 k-points that symmetry leaves distinct, and misses further points near the edges by about 1 meV.", "Each mass is that of one parabolic band with as many electrons and the same conductivity or Seebeck coefficient.", "The values without an axis are for grains of all orientations side by side.", "While one sign of carrier conducts, the coefficient depends on how the relaxation time changes with energy, and not on its length. The second set of values has scattering in proportion to the density of states, which in doped crystals missed measurements by more, nearly always falling short, and sometimes had the wrong sign.", "The highest power factor is sought among the dopings of 10¹⁷ to 10²¹ per cm³ that give the coefficient the carriers' own sign, and leave the Fermi level within 0.5 eV of the gap.", "Doping only moves the Fermi level in the static crystal's bands, which is crude at 10²¹ per cm³. Phonon drag and polarons are left out, and whether the crystal can be so doped or so heated isn't calculated.", "The remaining notes are on the crystal's structure and ground state.", "r²SCAN+rVV10 puts Cu's and Ag's filled d levels too high, so such a compound's gap is typically 0.6 to 1.1 eV too narrow, and can close."], "structure": {"cell": {"a": 8.367, "b": 8.825, "c": 6.077}, "sites": [["Ag", "2a", 0, 0, 0], ["Ag", "4c", 0.25, 0.25, 0.4994], ["Ta", "2a", 0, 0, 0.5006], ["Se", "4d", 0.2437, 0, 0.7333], ["S", "4e", 0, 0.2138, 0.2773]], "relaxed_in": "r²SCAN+rVV10", "starting_structure": "a guess, made by putting other elements into another crystal's structure, and relaxing or resizing it with learned potentials"}, "values": {"net_doping_per_cm3": [1e+18, 1e+19, 1e+20, 1e+21], "seebeck_coefficient_microvolt_per_K": {"300 K": [-626, -429, -242, -80], "600 K": [-707, -509, -312, -118], "900 K": [-742, -543, -345, -147]}, "seebeck_coefficient_with_scattering_by_density_of_states_microvolt_per_K": {"300 K": [-504, -311, -149, -54], "600 K": [-640, -442, -251, -84], "900 K": [-698, -499, -303, -116]}, "seebeck_coefficient_by_axis_microvolt_per_K": {"a": {"300 K": [-628, -431, -243, -81], "600 K": [-708, -510, -313, -120], "900 K": [-743, -544, -346, -148]}, "b": {"300 K": [-617, -420, -234, -74], "600 K": [-700, -501, -304, -112], "900 K": [-736, -537, -339, -142]}, "c": {"300 K": [-634, -438, -250, -86], "600 K": [-714, -516, -318, -123], "900 K": [-747, -548, -350, -151]}}, "conductivity_over_relaxation_time_1e18_per_ohm_m_s": {"300 K": [0.022, 0.22, 2.1, 17], "600 K": [0.017, 0.16, 1.6, 13], "900 K": [0.012, 0.12, 1.2, 9.9]}, "conductivity_over_relaxation_time_by_axis_1e18_per_ohm_m_s": {"a": {"300 K": [0.022, 0.22, 2.2, 18], "600 K": [0.017, 0.17, 1.7, 14], "900 K": [0.013, 0.13, 1.2, 10]}, "b": {"300 K": [0.024, 0.24, 2.3, 18], "600 K": [0.017, 0.17, 1.7, 14], "900 K": [0.012, 0.12, 1.2, 9.8]}, "c": {"300 K": [0.018, 0.18, 1.8, 16], "600 K": [0.015, 0.15, 1.5, 13], "900 K": [0.011, 0.11, 1.1, 9.3]}}, "fermi_level_above_the_conduction_band_bottom_eV": {"300 K": [-0.11, -0.05, 0.02, 0.12], "600 K": [-0.3, -0.18, -0.06, 0.09], "900 K": [-0.51, -0.33, -0.15, 0.05]}, "conductivity_mass_in_electron_masses": {"300 K": [1.3, 1.3, 1.4, 1.6], "600 K": [1.7, 1.7, 1.7, 2.1], "900 K": [2.3, 2.4, 2.4, 2.9]}, "seebeck_mass_in_electron_masses": {"300 K": [2.8, 2.8, 2.9, 2.8], "600 K": [2.6, 2.6, 2.6, 2.2], "900 K": [2.3, 2.3, 2.3, 2.0]}, "highest_power_factor_over_relaxation_time_1e10_W_per_m_K2_s": {"300 K": 15, "600 K": 23, "900 K": 23}, "doping_at_that_power_factor_per_cm3": {"300 K": 4e+20, "600 K": 4e+20, "900 K": 6e+20}, "seebeck_coefficient_at_that_power_factor_microvolt_per_K": {"300 K": -150, "600 K": -186, "900 K": -193}, "gap_of_these_bands_eV": 1.95}, "ground_state": {"method": "r²SCAN+rVV10", "program": "dft", "energy_above_hull_meV_per_atom": 53, "magnetic_order": "none"}, "notes_on_the_results": {"notes": ["The bands have a gap of 1.95 eV, against a gap of 1.96 eV without spin–orbit coupling.", "Within 0.3 eV of their bottom, the conduction bands have minima at Γ (one valley), at the zone-boundary point k = (0, 0, 0.5) (one valley, 0.01 eV higher) and at the zone-boundary point k = (0.5, 0.5, 0) (2 valleys, 0.04 eV higher). Here k is in the reciprocal axes of the conventional cell. Valleys with a barrier of under 15 meV between them count as one."]}, "run_times": {"this_property": ["r²SCAN single point, 2 runs (8 atoms): 7 s (48 k-points) and 15 s (180 k-points) on 4 vCPUs (AMD EPYC).", "r²SCAN single point with band energies, 2 runs (8 atoms, 48 k-points): 11 s (bands at 32 k-points) and 19 s (bands at 70 k-points) on 4 vCPUs (AMD EPYC).", "r²SCAN+SOC single point with band energies, 3 runs (8 atoms, 48 k-points): from 15 s (bands at 39 k-points) to 55 s (bands at 175 k-points) on 16 vCPUs (AMD EPYC), summing to 98 s.", "BoltzTraP2, band interpolation and Boltzmann transport (8 atoms, 18 bands, 252 irreducible k-points): 5 s on 4 vCPUs (AMD EPYC).", "BoltzTraP2, band interpolation and search for valleys (8 atoms, 18 bands, 252 irreducible k-points): 3 s on 4 vCPUs (AMD EPYC).", "Together these used 30 vCPU-minutes."]}}